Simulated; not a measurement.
{"formula": "Rb2PaPo3", "space_group": "C2/m", "property": "refractive index and optical absorption", "method": {"name": "r²SCAN+rVV10 by independent particles, moved to HSE06's gap, without excitons, local fields, phonons or spin–orbit coupling", "program": "dft", "known_error": "We have no test on magnets, and in our tests on 54 other crystals with direct gaps over 1.2 eV, it missed the refractive index measured below the gap by 3% on average."}, "notes": ["Spin–orbit coupling, which is left out, splits a partly filled f shell, and may change the gap and this spectrum markedly.", "The onsets share the error of HSE06's gap. We have no test on such magnets, and in our tests on four magnetic dioxides of actinides HSE06 missed the measured gap by 0.3 eV on average.", "Coordinates of k are in the reciprocal axes of the conventional cell.", "The remaining notes are on the crystal's structure and ground state.", "Nearly all the compounds of Po from which the hull is built are copies of like elements' compounds, so a missing competing phase is likelier than usual.", "Few compounds of Pa have been made, so a missing competing phase is likelier than usual.", "A partly filled 5f shell has several states in r²SCAN, and a calculation can end in one that is up to 0.1 eV per atom above the lowest, with another gap and another ranking of the magnetic orders.", "With moments on an open 5f shell, the gap in r²SCAN+rVV10 was typically one to two thirds of HSE06's in our tests, both without spin–orbit coupling, which may narrow them.", "With spin–orbit coupling a gap in r²SCAN+rVV10 is usually too narrow, so it needn't be nearer the real one than the gap without.", "r²SCAN+rVV10 can choose the wrong magnetic order, or give one to a crystal that really has none."], "caution": "Some of these results are doubtful; see the notes after them.", "values": {"refractive_index_at_long_wavelengths": 2.32, "electronic_permittivity": 5.37, "refractive_index_at_589_nm": 2.47, "refractive_index_at_589_nm_by_polarisation": {"perpendicular to the ab plane": 2.37, "along b": 2.52, "along a": 2.53}, "birefringence_at_long_wavelengths": 0.108, "birefringence_at_589_nm": 0.154, "abbe_number": null, "onset_of_direct_absorption_at_1_per_μm_eV": 2.96, "onset_above_band_gap_eV": 0.53, "onset_of_direct_absorption_at_10_per_μm_eV": 3.5, "direct_absorption_at_589_nm_per_μm": 0, "efficiency_of_an_ideal_solar_cell_0.5_μm_thick_by_direct_absorption_percent": 3.9}, "structure": {"cell": {"a": 8.378, "b": 14.491, "c": 8.991, "beta": 108.21}, "sites": [["Rb", "2a", 0, 0, 0], ["Rb", "2d", 0, 0.5, 0.5], ["Rb", "4g", 0, 0.3481, 0], ["Pa", "4h", 0, 0.1685, 0.5], ["Po", "4i", 0.1995, 0, 0.7063], ["Po", "8j", 0.2417, 0.1858, 0.2865]], "relaxed_in": "r²SCAN+rVV10", "starting_structure": "a guess, made by putting other elements into another crystal's structure, with its cell estimated from like compounds, by learned potentials and a fit to DFT's volumes"}, "ground_state": {"method": "r²SCAN+rVV10", "program": "dft", "energy_above_hull_meV_per_atom": 0, "magnetic_order": "antiferromagnetic", "kind_of_order_is_decided_in_this_method": false}, "notes_on_the_results": {"notes": ["Every transition is moved up by 1.50 eV, which makes the least direct gap 2.47 eV, as in HSE06. The band gap in HSE06 is 2.44 eV, and without phonons nothing is absorbed between the two.", "The transition across r²SCAN+rVV10's least direct gap, at the zone-boundary point k = (0.5, 0.5, −0.5), is forbidden or nearly so: its Kane energy 2|p|²/m is under 0.01 eV. The first transition at that point whose mean Kane energy is 1 eV or more lies 1.59 eV higher.", "Direct absorption that is under 1 per μm, but can still matter in a thick piece, begins at the least direct gap of 2.47 eV.", "Some polarisation reaches 1 per μm at 2.94 eV, and each has done so by 3.18 eV. But they don't all reach it at once until 3.38 eV.", "Up to 9 eV, the mean ε₂, smoothed by 0.1 eV, has peaks of 8.2 at 4.3 eV and 6.5 at 6.6 eV.", "The mean index rises by 0.1441 from 656 to 486 nm, for an Abbe number of 10.2, which doesn't count, since the crystal absorbs at or near those wavelengths.", "Sunlight (AM1.5G) offers 7.0 mA/cm² above the band gap of 2.44 eV, of which a film 500 nm thick on a mirror, with no reflection at its front, absorbs 2.0. With only the radiative loss of a perfect absorber with that gap, a film's efficiency would be 3.9%. That is as uncertain as the absorption near the edge.", "The shift exceeds the gap that it corrects, so the strength of the absorption near the edge is uncertain. Where that absorption is strong, the index is uncertain too, even at long wavelengths. In a magnet one shift for all transitions is crude, and those within an ion's own shell, which colour many such crystals, are missing. With Pa and Po, spin–orbit coupling could lower the edge by anything from almost nothing to about 1.2 eV, and no value from this spectrum is corrected for that. If p, d or f levels of Pa and Po form a band edge, spin–orbit coupling mixes them, which can brighten a weak or forbidden transition, though not one that parity forbids, and can shrink the spread between polarisations. r²SCAN+rVV10 misplaces the f levels of Pa, so the transitions from or to them are unreliable.", "The remaining notes are on the crystal's structure and ground state.", "The ground state's moments on protactinium are the spins alone, without the orbital moments that spin–orbit coupling brings. The real moments on protactinium, and their order, may be quite different, or they may vanish.", "Its orders lie further apart than couplings of spins could put them, mostly by their fillings of the 5f orbitals, so the order is in doubt."]}, "run_times": {"this_property": ["HSE06 single point with band energies (12 atoms, 18 k-points, bands at 4 k-points, spin-polarised): 12 min on 16 vCPUs (Intel Xeon).", "HSE06 single point with band energies (12 atoms, 18 k-points, bands at 4 k-points, spin-polarised): 6.6 min on 32 vCPUs (AMD EPYC).", "PBEsol+U single point, 2 runs (12 atoms, 5 k-points, spin-polarised): 8 s to 1.9 min each on 4 vCPUs (AMD EPYC).", "PBEsol+U search for the lowest filling of the orbitals (12 atoms, 5 k-points, spin-polarised, light settings): 1.9 min on 4 vCPUs (AMD EPYC).", "r²SCAN+rVV10 single point with independent-particle optics, 2 runs (12 atoms, 84 k-points, spin-polarised): 2.5 min (1 k-point for the optics, 47 empty bands) and 33 min (110 empty bands, k·p interpolation between the k-points) on 16 vCPUs (Intel Xeon).", "Together these used 17 vCPU-hours."]}}